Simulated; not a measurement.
{"formula": "ScIrGa4", "space_group": "Cmcm", "property": "Mössbauer parameters", "of": {"nucleus": "193Ir"}, "method": {"name": "r²SCAN", "program": "dft", "known_error": "These runs use's own PAW data, which differ from the ground state's."}, "notes": ["Spin–orbit coupling is left out, which can move the gradients at and beside Ir. In our tests it moved some heavy elements' by next to nothing, and Bi's in Bi₂Se₃ by over half."], "values": {"sites": {"Ir": {"isomer_shift_mm_per_s": 0.5, "quadrupole_splitting_mm_per_s": 2.22, "Vzz_1e21_V_per_m2": 14.1, "asymmetry": 0.38, "Vzz_axis": "along c"}}}, "structure": {"cell": {"a": 4.137, "b": 14.939, "c": 6.599}, "sites": [["Sc", "4c", 0, 0.3682, 0.25], ["Ir", "4c", 0, 0.7201, 0.25], ["Ga", "4a", 0, 0, 0], ["Ga", "4c", 0, 0.5557, 0.25], ["Ga", "8f", 0, 0.177, 0.0457]], "relaxed_in": "r²SCAN", "starting_structure": "a calculated one from the Alexandria database"}, "ground_state": {"method": "r²SCAN", "program": "dft", "energy_above_hull_meV_per_atom": 71, "magnetic_order": "none"}, "notes_on_the_results": {"notes": ["The parameters are for atoms at rest. Velocities are for the γ ray of 73 keV. The splitting has the sign of eQVzz, for the ground level's tabulated quadrupole moment Q of +751 mb (Stone, IAEA, INDC(NDS)-0833, 2021).", "By Löwdin's projections in the DFT code, Ir's d orbitals hold 8.15 electrons, and dxy + dx²−y² − (dxz + dyz)/2 − dz² is −0.01, with z along the axis of Vzz. These counts move charge from anions to cations, so they compare only between sites with like neighbours, and to about 0.03 electron. A positive imbalance makes Vzz more positive, but uneven p orbitals, which aren't counted, often outweigh it.", "The isomer shift is against Ir metal, from the density at the nucleus by a straight line that is fitted to the measured shifts of 7 sites. So few sites make the known error itself unsure, and five of them are complex ions, which we calculated in salts of our own choice."]}, "run_times": {"this_property": ["r²SCAN single point with electric field gradients (12 atoms, 900 k-points): 4.5 min on 4 vCPUs (Intel Xeon).", "r²SCAN single point with electric field gradients on a coarser k-mesh as a check (12 atoms, 480 k-points): 48 s on 4 vCPUs (Intel Xeon).", "r²SCAN single point (12 atoms, 480 k-points): 18 s on 16 vCPUs (AMD EPYC).", "Together these used 26 vCPU-minutes."]}}